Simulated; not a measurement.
{"formula": "HfPtGe", "space_group": "Pnma", "property": "relaxed structure and formation energy", "method": {"name": "r²SCAN", "program": "our DFT code", "known_error": "On alloys and other crystals with few anions or none in our tests, it missed measured formation enthalpies by 0.05 eV per atom and volumes by 1.5% on average. Its competing phases and elements may have used one too. Put on one zero, their energies agreed within 0.13 meV per atom in nine of ten, but about one magnetic run in fifty ended in another state."}, "notes": ["A learned potential took the relaxation's first steps, and DFT finished it. No distortion of lower symmetry was looked for, except any that an order of spins or orbitals brings, so the crystal may be unstable against one.", "The values with spin–orbit coupling rest on a further run, with no atom moved. All the others leave it out. In our tests on six compounds, our DFT code and VASP differed by 0.01 eV per atom on average in the coupling's effect on the formation energy.", "The hull is built from a list of measured and predicted phases of these elements, in the same method. Most of those were relaxed by a learned potential and then loosely by DFT, which in a few left the potential's cell as it was.", "In our tests the cohesive energies of 22 transition metals missed by 0.4 eV per atom on average, and a compound carries its elements' errors in proportion.", "The states at the Fermi level are averaged over about 0.1 eV.", "The formation energy is relative to hcp Hf, fcc Pt and diamond Ge.", "A real form can lie above another if it is made at high pressure or temperature. DFT can also misrank two forms, as r²SCAN puts rutile above anatase, and hcp Co above bcc."], "values": {"formation_energy_eV_per_atom": -0.961, "energy_above_hull_meV_per_atom": 108, "cohesive_energy_eV_per_atom": 6.27, "band_gap_eV": 0.0, "states_at_fermi_level_per_eV_per_atom": 0.05, "unenhanced_sommerfeld_coefficient_mJ_per_K2_per_mol_of_atoms": 0.12, "density_g_per_cm3": 14.71, "volume_Å3_per_atom": 16.79, "magnetic_order": "none", "formation_energy_with_spin_orbit_eV_per_atom": -0.946, "band_gap_with_spin_orbit_eV": 0.0, "states_at_fermi_level_with_spin_orbit_per_eV_per_atom": 0.05, "dimensions_of_bonding": 3, "is_polar": false, "nearest_neighbours_Å": {"Pt–Ge": 2.51, "Hf–Ge": 2.75}, "neighbours": {"Hf": "5 Ge (2 at 2.75, 1 at 2.76 and 2 at 2.88 Å), 6 Pt at 2.99 to 3.18 Å and 4 Hf (2 at 3.46 and 2 at 3.47 Å)", "Pt": "4 Ge (1 at 2.51, 2 at 2.54 and 1 at 2.64 Å), 2 Pt at 2.93 Å and 6 Hf at 2.99 to 3.18 Å [distorted cuboctahedron]", "Ge": "4 Pt (1 at 2.51, 2 at 2.54 and 1 at 2.64 Å) and 5 Hf (2 at 2.75, 1 at 2.76 and 2 at 2.88 Å)"}, "shortest_distances_of_other_pairs_Å": {"Ge–Ge": 3.86}, "lowest_mixture_of_other_formulas": [{"formula": "HfGe2", "space_group": "Cmcm", "share_of_atoms": 0.5, "formation_energy_eV_per_atom": -0.479, "structure_is_from": "the Materials Project"}, {"formula": "Hf7Pt10", "space_group": "Cmce", "share_of_atoms": 0.258, "formation_energy_eV_per_atom": -1.201, "structure_is_by_analogy": true}, {"formula": "HfPt3", "space_group": "P6_3/mmc", "share_of_atoms": 0.242, "formation_energy_eV_per_atom": -1.15, "structure_is_from": "the Materials Project"}], "energy_above_that_mixture_meV_per_atom": -134}, "structure": {"cell": {"a": 6.632, "b": 3.964, "c": 7.665}, "sites": [["Hf", "4c", 0.0288, 0.25, 0.183], ["Pt", "4c", 0.1438, 0.25, 0.5651], ["Ge", "4c", 0.2507, 0.25, 0.8789]], "relaxed_in": "r²SCAN", "before_relaxation": {"source": "a calculated one from the Materials Project", "space_group": "Pnma", "cell": {"a": 6.623, "b": 3.959, "c": 7.655}, "sites": [["Hf", "4c", 0.0289, 0.25, 0.1831], ["Pt", "4c", 0.1442, 0.25, 0.5648], ["Ge", "4c", 0.2501, 0.25, 0.8787]]}}, "notes_on_the_results": {"notes": ["The crystal lies 108 meV per atom above another structure of this formula, one built by analogy with a form of TiPtGe, in space group F-43m. That structure has a formation energy of −1.070 eV per atom and 19.3 Å³ per atom, and is listed with 3 atoms in its primitive cell. On its own mesh of k-points, that structure's gap is 1.3 eV in r²SCAN.", "The relaxed crystal is itself among the listed phases, one from the Materials Project, and the Materials Project or the COD lists a sample in its space group.", "No lower state came from starting with parallel spins.", "It has no gap, as the valence and conduction bands overlap, by at least 0.29 eV.", "With spin–orbit coupling it has no gap, as the valence and conduction bands overlap by at least 0.22 eV. Without it there is none, as they overlap by at least 0.29 eV. The two overlaps come from different k-points, so a change in them needn't all be the coupling's."]}, "run_times": {"relaxation_and_ground_state": ["Our DFT code, r²SCAN single point, 5 runs (12 atoms): from 13 s (168 k-points, light settings) to 69 s (450 k-points) on 4 vCPUs, summing to 2.2 min.", "Our DFT code, r²SCAN relaxation (12 atoms, 200 k-points, 6 steps): 51 s on 4 vCPUs (Intel Xeon 6975P-C).", "Our DFT code, r²SCAN single point with band energies (12 atoms, 224 k-points, bands at 204 k-points): 10 s on 16 vCPUs (AMD EPYC 9R45).", "Our DFT code, r²SCAN single point with band energies (12 atoms, 224 k-points, bands at 633 k-points): 5 s on one H100 GPU.", "Our DFT code, r²SCAN single point with band energies, 2 runs (12 atoms, 224 k-points, bands at 23 k-points): 19 to 33 s each on 4 vCPUs (Intel Xeon).", "Our DFT code, r²SCAN single point with density of states (12 atoms, 108 k-points, 864-point k-mesh for the density of states): 32 s on 4 vCPUs (Intel Xeon 6975P-C).", "Our DFT code, r²SCAN+SOC single point with density of states (12 atoms, 108 k-points, 864-point k-mesh for the density of states): 16 s on one H100 GPU.", "Our DFT code, r²SCAN+SOC single point with band energies (12 atoms, 108 k-points, bands at 15 k-points): 35 s on 4 vCPUs (AMD EPYC 9R45).", "Together these used 23 vCPU-minutes and 21 s of an H100."]}}